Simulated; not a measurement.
{"formula": "Ti4ON3", "space_group": "Pm-3m", "property": "surface energy and work function", "of": {"face": "(2 1 0)", "terminations": ["TiN (out of Ti2ON), with Ti2N2 at 0.95 Å beneath it as cut", "TiO (out of Ti2ON), with Ti2N2 at 0.95 Å beneath it as cut"]}, "method": {"name": "r²SCAN on a slab", "program": "dft", "known_error": "In our r²SCAN tests, work functions were 0.2 eV too low on average and up to 0.7 (37 faces of 16 crystals), and five elements' mean surface energies within 21% of measurement; compounds' are untested."}, "notes": ["The surface stress is rough: in our test on one face of a metal, it went from 0.8 to 1.9 N/m with the mesh and the thickness.", "The cut shares one plane's atoms unevenly between the two sides, and a face that ends in a whole plane can have very different values.", "The cut breaks 22.4 Ti–N (2.12 Å) and 7.5 Ti–O (2.12 Å) bonds per nm², for the two new faces together.", "The slab's two sides differ, so its energy and stress are their means, and any pair of numbers is in the order of the terminations.", "The slab is bare and stoichiometric. A learned potential (PET-OMat) chose its cut and starting positions, from which r²SCAN relaxed it, with its middle held. A reconstruction may have been missed, and no other thickness was tried."], "values": {"mean_surface_energy_J_per_m2": 2.15, "work_function_eV": [2.92, 2.4], "mean_tensile_surface_stress_averaged_over_directions_N_per_m": 2.4, "outer_atoms_move_out_from_slab_middle_A": [{"Ti": -0.18, "N": -0.01}, {"Ti": -0.18, "O": 0.06}]}, "structure": {"cell": {"a": 4.238}, "sites": [["Ti", "1a", 0, 0, 0], ["Ti", "3c", 0, 0.5, 0.5], ["O", "1b", 0.5, 0.5, 0.5], ["N", "3d", 0.5, 0, 0]], "relaxed_in": "r²SCAN", "starting_structure": "an ordered model of a disordered alloy, made by putting other elements into a structure from the Materials Project or the Crystallography Open Database and relaxing it with the learned potential PET-OMat", "slab": {"atoms": 48, "thickness_A": 11.4, "surface_cell": {"a": 4.24, "b": 9.48, "gamma": 90.0}}}, "ground_state": {"method": "r²SCAN", "program": "dft", "energy_above_hull_meV_per_atom": 59, "magnetic_order": "none"}, "notes_on_the_results": {"notes": ["Another cut of this face gives 2.11 J/m², as the mean of its two sides."]}, "run_times": {"this_property": ["The learned potential PET-OMat, first guess at the structure, which DFT may not use (8 atoms): 8 s on 4 vCPUs (Intel Xeon).", "The learned potential PET-OMat, screening and relaxations of candidate slabs, 3 runs (at most 112 atoms): from 31 s (1 face) to 43 s (7 faces) on 16 vCPUs, summing to 1.9 min.", "r²SCAN relaxation in a fixed cell, 4 runs (cell with vacuum): from 14 s (24 atoms, 81 k-points, 5 steps) to 93 s (48 atoms, 36 k-points, 7 steps) on 16 vCPUs (AMD EPYC), summing to 3.8 min.", "r²SCAN single point, 4 runs (cell with vacuum): from 16 s (24 atoms, 169 k-points) to 83 s (48 atoms, 78 k-points) on 16 vCPUs (AMD EPYC), summing to 3.7 min.", "r²SCAN single point, 3 runs (8 atoms): from 17 s (2,704 k-points) to 40 s (2,730 k-points) on 4 vCPUs (AMD EPYC), summing to 97 s.", "Together these used 2.6 vCPU-hours.", "These runs were for 4 cuts of its faces together."]}}